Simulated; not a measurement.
{"formula": "SrMnIrO6", "space_group": "P312", "property": "magnetocrystalline anisotropy and orbital moments", "method": {"name": "r²SCAN with spin–orbit coupling, in the projected form, by second variation", "program": "dft", "known_error": "Our tests hardly cover such a crystal, and so don't give its error. r²SCAN has no unique form for spins that can tilt. On 60 random magnets with small cells, in the DFT code but with older PAW data and coarser k-meshes, the spin–orbit part in its multicollinear form, which we trust less, differed from the projected form's by a median of 21%, and had the other sign for 6. In the projected form, second variation came within 10% of self-consistent runs for 56 of the 58 of those that had both."}, "notes": ["With so heavy an element, second variation can be a third off a self-consistent result.", "With 4d and 5d ions we have set three insulators against measurements, whose sizes are uncertain by a factor of two or three. For SrRu₂O₆ and NaOsO₃ r²SCAN gave the measured easy axis, but a smaller size, by up to about five times, or fifteen with canting left out. For (NH₄)₂ReF₆, with rubidium standing in for its ammonium, it gave about twice the size that a powder's susceptibility suggests, and the other sign.", "The anisotropy is for 0 K, and includes the dipolar energy. We haven't tested the orbital moments against measurements.", "The remaining notes are on the crystal's structure and ground state.", "The magnetic orders were compared without spin–orbit coupling, which is strong on Ir, and can change which is lowest.", "r²SCAN+U can choose the wrong magnetic order, or give one to a crystal that really has none."], "caution": "The crystal's structure or ground state is in some doubt; see the notes after the results.", "values": {"anisotropy_constant_MJ_per_m3": 22.9, "anisotropy_energy_meV_per_magnetic_atom": 8.6, "easy_axis": "c", "direction_is_clear_of_the_known_error": null, "orbital_moments_μB": {"spins along c": {"Mn": -0.021, "Ir": -0.035, "O": 0.016}, "spins along [1 −1 0]": {"Mn": -0.017, "Ir": -0.009, "O": 0.01}}}, "structure": {"cell": {"a": 5.08, "c": 5.366}, "sites": [["Sr", "1a", 0, 0, 0], ["Mn", "1d", "1/3", "2/3", 0.5], ["Ir", "1f", "2/3", "1/3", 0.5], ["O", "6l", 0.0045, 0.379, 0.6961]], "relaxed_in": "r²SCAN+U (U = 1.7 eV on Mn)", "starting_structure": "a calculated one from the Alexandria database"}, "ground_state": {"method": "r²SCAN+U", "program": "dft", "energy_above_hull_meV_per_atom": 0, "magnetic_order": "antiferromagnetic"}, "notes_on_the_results": {"notes": ["In the calculated order, spins are opposed in all of the Ir–Mn pairs at 2.93 Å. The real crystal's pattern can be another.", "These values may be far off, even in sign, since it is an insulator whose Ir has a d orbital of the minority spin that is 53% full.", "Spin–orbit coupling is added to the collinear state by second variation. In r²SCAN the spin moments within atomic spheres are Mn ±2.44, Ir ±1.10, O ±0.17 μB. This calculation leaves out the U, so its moments and gap differ from the ground state's. The magnetic atoms are taken to be those of Mn and Ir. Without spin–orbit coupling, and on a rough k-mesh, the gap is about 0.6 eV.", "The easy axis comes out as c. Spins at right angles to it, along [1 −1 0], cost 8.58 meV per magnetic atom more, so K = 22.92 MJ/m³.", "In meV per magnetic atom, the energy along [1 −1 0] less that along c is made of +8.56 from spin–orbit coupling in second variation and +0.01 from the dipolar fields between the atoms (without a sample's shape). Half the change in each element's spin–orbit energy is Sr −0.03, Mn −0.01, Ir +9.05, O +0.18. That splits what two elements cause together equally between them, and would add up to the first part if second order were exact.", "Orbital moments are means over a site's atoms, projected on orthogonalised (Löwdin) atomic orbitals, in second variation, and positive where parallel to the atom's spin.", "The dipolar part is summed over the spin density of the run without spin–orbit coupling. It leaves out each atom's field on itself, taking an atom to be all the points that lie nearest to it. With touching spheres as the atoms, it would be +0.02 meV per magnetic atom, in place of +0.01.", "In its projected form, r²SCAN sees the spin density only along the direction that is being tested, so a tilt of the spins away from that direction has no exchange field.", "The finest k-mesh has 600 points, with a smearing of 0.05 eV. The directions are compared by their free energies at that smearing. The PAW data and the cutoff, of 627 eV, are the defaults of the DFT code.", "The remaining notes are on the crystal's structure and ground state.", "The crystal has moments on Ir, which has no U, and in our tests on such compounds the gap in r²SCAN+U was typically a third of HSE06's."]}, "run_times": {"this_property": ["r²SCAN single point (18 atoms, 75 k-points, spin-polarised): 19 s on 4 vCPUs (Intel Xeon).", "NumPy and SciPy, dipolar sum over the spin density: 9 s on 4 vCPUs (Intel Xeon).", "r²SCAN single point with force-theorem magnetic anisotropy, continued from the converged state (18 atoms, 75 k-points, 600-point k-mesh for the non-self-consistent bands, spin-polarised): 4.3 min on 4 vCPUs (Intel Xeon).", "Together these used 19 vCPU-minutes."]}}